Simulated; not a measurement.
{"formula": "SrIrGa2", "space_group": "Pmmn", "property": "Mössbauer parameters", "of": {"nucleus": "193Ir"}, "method": {"name": "r²SCAN", "program": "dft", "known_error": "These runs use's own PAW data, which differ from the ground state's."}, "notes": ["Spin–orbit coupling is left out, which can move the gradients at and beside Ir. In our tests it moved some heavy elements' by next to nothing, and Bi's in Bi₂Se₃ by over half."], "caution": "The crystal's structure or ground state is in some doubt; see the notes after the results.", "structure": {"origin_choice": 2, "cell": {"a": 4.244, "b": 6.67, "c": 6.134}, "sites": [["Sr", "2a", 0.25, 0.25, 0.0996], ["Ir", "2b", 0.25, 0.75, 0.3542], ["Ga", "4e", 0.25, 0.0413, 0.6213]], "relaxed_in": "r²SCAN", "starting_structure": "a calculated one from the Alexandria database"}, "values": {"sites": {"Ir": {"isomer_shift_mm_per_s": 0.42, "quadrupole_splitting_mm_per_s": 1.05, "Vzz_1e21_V_per_m2": 6.74, "asymmetry": 0.28, "Vzz_axis": "along c"}}}, "ground_state": {"method": "r²SCAN", "program": "dft", "energy_above_hull_meV_per_atom": 46, "magnetic_order": "none"}, "notes_on_the_results": {"notes": ["The parameters are for atoms at rest. Velocities are for the γ ray of 73 keV. The splitting has the sign of eQVzz, for the ground level's tabulated quadrupole moment Q of +751 mb (Stone, IAEA, INDC(NDS)-0833, 2021).", "By Löwdin's projections in the DFT code, Ir's d orbitals hold 8.12 electrons, and dxy + dx²−y² − (dxz + dyz)/2 − dz² is −0.14, with z along the axis of Vzz. These counts move charge from anions to cations, so they compare only between sites with like neighbours, and to about 0.03 electron. A positive imbalance makes Vzz more positive, but uneven p orbitals, which aren't counted, often outweigh it.", "The isomer shift is against Ir metal, from the density at the nucleus by a straight line that is fitted to the measured shifts of 7 sites. So few sites make the known error itself unsure, and five of them are complex ions, which we calculated in salts of our own choice.", "The remaining notes are on the crystal's structure and ground state.", "Another structure of this formula, one built by analogy with a form of SrIrIn₂, in space group Cmcm, lies 18 meV per atom below the crystal."]}, "run_times": {"this_property": ["r²SCAN single point with electric field gradients (8 atoms, 2,268 k-points): 60 s on 4 vCPUs (Intel Xeon).", "r²SCAN single point with electric field gradients on a coarser k-mesh as a check (8 atoms, 1,078 k-points): 36 s on 4 vCPUs (Intel Xeon).", "r²SCAN single point (8 atoms, 480 k-points): 57 s on 4 vCPUs (Intel Xeon).", "Together these used 10 vCPU-minutes."]}}